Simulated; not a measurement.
{"formula": "Pd5B2", "space_group": "C2/c", "property": "surface energy and work function", "of": {"face": "(1 0 0)", "termination": "half a plane of Pd, with Pd at 1.23 Å and B at 1.46 Å beneath it as cut"}, "method": {"name": "r²SCAN on a slab", "program": "dft", "known_error": "In our r²SCAN tests, work functions were 0.2 eV too low on average and up to 0.7 (37 faces of 16 crystals), and five elements' mean surface energies within 21% of measurement; compounds' are untested."}, "notes": ["The surface stress is rough: in our test on one face of a metal, it went from 0.8 to 1.9 N/m with the mesh and the thickness.", "The cut leaves half of one plane on each side, and a face that ends in a whole plane can have very different values.", "The cut breaks 44.0 Pd–Pd (2.71 to 2.97 Å) and 14.7 Pd–B (2.28 Å) bonds per nm², for the two new faces together.", "The slab is bare and stoichiometric. A learned potential (PET-OMat) chose its cut and starting positions, from which r²SCAN relaxed it. A reconstruction may have been missed, and no other thickness was tried."], "structure": {"cell": {"a": 12.864, "b": 4.961, "c": 5.492, "beta": 97.1}, "sites": [["Pd", "4e", 0, 0.0689, 0.25], ["Pd", "8f", 0.0961, 0.4089, 0.9193], ["Pd", "8f", 0.2121, 0.0709, 0.3149], ["B", "8f", 0.1145, 0.2015, 0.5782]], "relaxed_in": "r²SCAN", "starting_structure": "a measured one from the Crystallography Open Database", "slab": {"atoms": 56, "thickness_A": 12.8, "surface_cell": {"a": 5.49, "b": 9.92, "gamma": 90.0}}}, "values": {"surface_energy_J_per_m2": 1.58, "work_function_eV": 4.54, "tensile_surface_stress_averaged_over_directions_N_per_m": 1.5, "outer_atoms_move_out_from_slab_middle_A": {"Pd": -0.04}}, "ground_state": {"method": "r²SCAN", "program": "dft", "energy_above_hull_meV_per_atom": 8, "magnetic_order": "none"}, "notes_on_the_results": {"notes": ["Another cut of this face gives 1.65 J/m²."]}, "run_times": {"this_property": ["The learned potential PET-OMat, first guess at the structure, which DFT may not use (14 atoms): 7 s on 4 vCPUs (Intel Xeon).", "The learned potential PET-OMat, screening and relaxations of candidate slabs, 3 runs (at most 112 atoms): from 49 s (1 face) to 4.2 min (14 faces) on 16 vCPUs, summing to 6.3 min.", "r²SCAN relaxation in a fixed cell, 5 runs (cell with vacuum): from 91 s (28 atoms, 56 k-points, 3 steps) to 22 min (84 atoms, 24 k-points, 5 steps) on 16 vCPUs, summing to 41 min.", "r²SCAN single point, 10 runs: from 32 s (28 atoms, 88 k-points, cell with vacuum) to 5.5 min (84 atoms, 40 k-points, cell with vacuum) on 16 vCPUs, summing to 21 min.", "Together these used 18 vCPU-hours.", "These runs were for 5 cuts of its faces together."]}}